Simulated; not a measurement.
{"material": "amorphous Si₈Se₇₈Te₁₄", "nominal_atomic_percent": {"Se": 78.0, "Si": 8.0, "Te": 14.0}, "how_its_cells_were_made": "A learned potential (a NEP) cooled 6 melts of about 100 atoms (starting temperature 1200 K) at 0.7 K/ps, under 0.3 GPa, and another, PET-MAD, annealed them. VASP, in r²SCAN+rVV10 without spin, then relaxed each glass's atoms and volume at 0 K. The melts were cooled under a load, which was chosen to bring six trial glasses near their measured densities. So fast a quench leaves more disorder than a real glass has, and the composition may really crystallise or unmix.", "cell": "Number 1 of 6. One cell's values scatter about the glass's.", "atoms_in_the_cell": {"Se": 78, "Si": 8, "Te": 14}, "structure": {"method": "A learned potential's quench, last relaxed in r²SCAN+rVV10 by our DFT code.", "cubic_cell_side_angstrom": 14.724, "positions_angstrom": {"Se": [[3.82, 12.82, 9.31], [8.27, 9.69, 5.87], [6.88, 1.63, 5.9], [6.65, 5.19, 7.91], [3.15, 11.16, 10.85], [0.12, 7.62, 0.86], [5.48, 6.56, 1.01], [11.72, 7.85, 2.95], [10.12, 2.97, 4.38], [14.65, 13.48, 9.34], [1.95, 9.79, 4.03], [6.59, 6.94, 4.6], [8.13, 4.44, 0.06], [3.19, 9.16, 9.63], [4.87, 9.62, 13.63], [7.24, 1.38, 12.39], [1.36, 4.56, 8.75], [3.44, 1.36, 13.53], [13.2, 10.68, 11.09], [1.01, 11.92, 13.4], [4.88, 13.84, 4.77], [5.46, 1.75, 9.55], [11.94, 4.9, 12.5], [8.52, 0.24, 5.02], [0.44, 2.45, 11.82], [7.68, 5.19, 5.78], [11.71, 3.92, 7.88], [4.38, 11.62, 0.11], [11.12, 10.65, 12.23], [9.42, 10.31, 1.76], [9.93, 8.82, 11.35], [3.16, 5.54, 3.38], [0.99, 3.62, 5.08], [5.23, 8.18, 10.26], [5.99, 12.24, 8.65], [2.29, 4.77, 14.47], [7.42, 13.33, 10.21], [1.47, 13.11, 5.8], [14.38, 9.28, 4.13], [12.82, 11.31, 1.24], [8.74, 9.71, 9.55], [0.14, 2.02, 1.14], [10.46, 8.33, 1.04], [5.67, 4.77, 11.67], [7.77, 11.95, 13.43], [4.5, 6.74, 12.05], [2.1, 1.47, 7.89], [13.61, 0.75, 4.25], [13.0, 5.09, 14.66], [2.37, 8.36, 0.81], [8.87, 14.48, 8.82], [2.47, 1.47, 11.3], [8.61, 6.11, 9.14], [0.0, 0.05, 14.67], [10.73, 13.92, 13.93], [11.61, 4.7, 4.15], [4.39, 10.46, 6.45], [6.53, 3.58, 3.11], [4.29, 0.71, 7.77], [7.16, 9.57, 1.56], [12.62, 12.4, 6.33], [10.42, 6.76, 4.56], [12.93, 2.14, 2.46], [11.32, 12.1, 8.28], [13.74, 6.87, 6.96], [4.38, 4.18, 6.26], [8.27, 12.34, 5.59], [7.35, 13.24, 2.05], [0.15, 9.91, 12.53], [13.82, 0.61, 12.48], [0.55, 6.35, 11.85], [0.8, 10.27, 7.68], [3.42, 1.86, 2.39], [13.95, 2.3, 5.97], [14.43, 7.0, 4.73], [5.29, 2.75, 1.27], [1.03, 6.82, 8.17], [6.46, 10.41, 12.06]], "Si": [[6.63, 11.61, 0.65], [5.43, 5.61, 3.12], [3.23, 6.28, 1.21], [0.34, 5.94, 14.08], [14.68, 12.37, 7.34], [2.21, 10.93, 5.99], [6.56, 12.43, 4.08], [2.39, 3.59, 6.93]], "Te": [[0.62, 11.64, 1.19], [10.2, 9.33, 7.41], [8.08, 5.3, 12.38], [10.14, 4.21, 9.89], [12.22, 14.32, 9.42], [5.44, 10.12, 4.03], [12.84, 7.06, 11.45], [10.7, 1.85, 6.74], [8.54, 1.91, 14.53], [3.52, 14.07, 2.62], [11.21, 1.65, 13.39], [11.47, 13.4, 1.61], [7.79, 2.12, 8.3], [5.37, 14.53, 13.24]]}}, "density": {"method": "The volume that VASP's r²SCAN+rVV10 gave after the learned potential's quench.", "known_error": "It was about 4% under the measured density in 32 chalcogenide glasses and films.", "g_per_cm3": 4.25}, "thermal_conductivity": {"method": "Calculated by the harmonic theory of Allen and Feldman, in r²SCAN+rVV10 without spin, by our plane-wave PAW DFT code. That relaxed the cell's atoms again at its volume, to 0.003 eV/Å, and found its force constants by perturbation theory, at 300 eV and Γ. They were interpolated to 4×4×4 wavevectors, with the long-ranged forces of the Born charges. A mode's diffusivity sums its couplings to the others by the heat flux, and we gave that sum's delta function a Gaussian's standard deviation of 0.35 meV, which is four spacings of the lower half of the modes. The modes have Bose–Einstein statistics, and the structure is frozen at every temperature. Anharmonicity, the long free paths of sound waves, any electrons' heat and a film's interfaces are left out.", "known_error": "It usually reads low, and it failed its check on changes. For about 35 chalcogenide glasses and films at room temperature, it gave a median of about 0.75 of the measured value, and 0.6 to 1.15 for eight in ten. Most bulk selenides read about 0.7, as did Ge₂Sb₂Te₅, the best-measured film, while one laboratory's films and two Te-rich glasses mostly read high. It followed the changes among bulk Ge–Ga–Se glasses, but among like tellurides it did worse than assuming none. Other temperatures are unchecked, and many such glasses soften or crystallise below 600 K.", "at_300_k_w_per_m_k": 0.126, "along_x_y_and_z_at_300_k_w_per_m_k": [0.128, 0.133, 0.118], "by_temperature_w_per_m_k": {"100 K": 0.118, "150 K": 0.123, "200 K": 0.125, "250 K": 0.126, "300 K": 0.126, "400 K": 0.127, "500 K": 0.127, "600 K": 0.127}}, "dielectric_response": {"method": "Perturbation theory in r²SCAN+rVV10 by our DFT code, on one shifted k-point, with the ions' part from the harmonic modes at Γ. One soft mode can dominate that part in a cell.", "known_error": "These weren't checked against measurements, and defect levels in a quenched cell's gap can inflate them. In 99 chalcogenide cells the electronic constant was a median 6% above that of a method in VASP, and the static one 9%.", "electronic_dielectric_constant": 8.08, "static_dielectric_constant": 12.0, "mean_born_charges_e": {"Se": -0.39, "Si": 2.44, "Te": 0.77}}, "run_times": ["r²SCAN+rVV10 relaxation, perturbation theory with a field and Allen–Feldman sums in our DFT code (100 atoms): 1,284 s on 16 vCPUs (AMD EPYC)."]}